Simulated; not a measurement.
{"formula": "HoIn", "space_group": "Pm-3m", "property": "plasma frequency and Fermi velocity", "method": {"name": "r²SCAN", "program": "Our DFT code and BoltzTraP2 26.3.1", "known_error": "In our tests on 28 metals, its plasma frequencies missed the measured ones by 13% in the median and were mostly too high, most of all in the magnets Fe and FeSn, at 1.7 and 2.6 times the measured."}, "notes": ["BoltzTraP2 interpolated the bands from 146 irreducible k-points. The sums over the Fermi surface are at 300 K, without spin–orbit coupling. The plasma frequency is Drude's, unscreened. All electrons are taken to have one mean free path λ, which isn't calculated. Correlations that make electrons heavier are left out.", "The remaining notes are on the crystal's structure and ground state.", "A real form can lie above another if it is made at high pressure or temperature. DFT can also misrank two forms, as r²SCAN puts rutile above anatase, and hcp Co above bcc.", "Ho is calculated as trivalent, with its 4f electrons held in the core, so their moment and levels are left out. Its PAW file is pslibrary's, regenerated with an added f projector that was set by agreement with VASP."], "values": {"plasma_frequency_eV": 4.13, "rms_fermi_velocity_1e5_m_per_s": 6.0, "resistivity_times_mean_free_path_1e-16_ohm_m2": 19.6}, "structure": {"cell": {"a": 3.72}, "sites": [["Ho", "1a", 0, 0, 0], ["In", "1b", 0.5, 0.5, 0.5]], "relaxed_in": "r²SCAN", "starting_structure": "a measured one from the Crystallography Open Database"}, "ground_state": {"method": "r²SCAN", "program": "our DFT code", "energy_above_hull_meV_per_atom": 12, "magnetic_order_without_4f_moments": "none"}, "notes_on_the_results": {"notes": ["On their own k-mesh, these sums have 0.47 states per eV and atom at the Fermi level.", "The remaining notes are on the crystal's structure and ground state.", "The crystal lies 12 meV per atom above another structure of this formula, one built by analogy with a form of YIn, in space group P4/mmm."]}, "run_times": {"this_property": ["Our DFT code, r²SCAN single point with band energies, 3 runs (2 atoms, 864 k-points): from 7 s (bands at 60 k-points) to 8 s (bands at 320 k-points) on 4 vCPUs (AMD EPYC), summing to 22 s.", "BoltzTraP2, band interpolation and Boltzmann transport, 2 runs (2 atoms, 3 bands): 9 s (60 irreducible k-points) and 9 s (146 irreducible k-points) on 4 vCPUs (AMD EPYC).", "Together these used 2.7 vCPU-minutes."]}}